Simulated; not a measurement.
{"formula": "DyPtAs", "space_group": "P6_3/mmc", "property": "Raman spectrum", "method": {"name": "harmonic modes at Γ, from force constants by perturbation theory in r²SCAN", "program": "Our DFT code, with our own scripts for the modes and their symmetries", "known_error": "In our tests on 8 metals, half of 23 measured Raman lines were met within 2.1%, but three were 13 to 15% off."}, "notes": ["Only a few kinds of bond are examined in naming a mode's motion, so it may also stretch others.", "The lines' areas aren't calculated.", "The k-points can move a metal's low modes far: in our tests a denser mesh raised one by half in one metal, and made a large imaginary one real in another.", "Our tests of these vibrations against measurement had no crystal with a partly filled 4f shell in the core.", "The values leave out spin–orbit coupling.", "The remaining notes are on the crystal's structure and ground state.", "Dy is calculated as trivalent, with its 4f electrons held in the core, so their moment and levels are left out. Its PAW file is pslibrary's, regenerated with an added f projector that was set by agreement with VASP.", "The ground state's values with spin–orbit coupling are our DFT code's without it, plus the changes that VASP finds in r²SCAN, since our DFT code can't add it with our PAW files that hold 4f electrons in the core."], "caution": "Some of these results are doubtful; see the notes after them.", "values": {"lines_allowed_by_symmetry": 7, "strongest_line_cm-1": null, "strongest_line_percent_of_area": null, "strongest_line_efficiency_1e-9_per_cm_per_sr": null, "total_efficiency_1e-9_per_cm_per_sr": null, "lines": [{"frequency_cm-1": 40, "symmetry": "E2g", "kinetic_energy_and_motion": "Pt 53%, Dy 31%, As 15%"}, {"frequency_cm-1": 67, "symmetry": "E1g", "kinetic_energy_and_motion": "Pt 81%, As 19%"}, {"frequency_cm-1": 72, "symmetry": "A1g", "kinetic_energy_and_motion": "Pt 97%"}, {"frequency_cm-1": 95, "symmetry": "E2g", "kinetic_energy_and_motion": "Dy 68%, Pt 27%"}, {"frequency_cm-1": 137, "symmetry": "A1g", "kinetic_energy_and_motion": "As 97%"}, {"frequency_cm-1": 214, "symmetry": "E1g", "kinetic_energy_and_motion": "As 81%, Pt 19%; stretches Pt–As"}, {"frequency_cm-1": 218, "symmetry": "E2g", "kinetic_energy_and_motion": "As 80%, Pt 20%; stretches Pt–As"}], "optical_modes_by_where_symmetry_allows_them": {"Raman": "2A1g + 2E1g + 3E2g", "infrared": "3A2u + 3E1u", "neither Raman nor infrared": "3B1g + 3B2u + 3E2u"}}, "structure": {"cell": {"a": 4.265, "c": 15.238}, "sites": [["Dy", "2a", 0, 0, 0], ["Dy", "2b", 0, 0, 0.25], ["Pt", "4f", "1/3", "2/3", 0.1354], ["As", "4f", "1/3", "2/3", 0.6165]], "relaxed_in": "r²SCAN", "starting_structure": "a calculated one from the Materials Project"}, "ground_state": {"method": "r²SCAN", "program": "our DFT code", "energy_above_hull_meV_per_atom": 0, "magnetic_order_without_4f_moments": "none"}, "notes_on_the_results": {"notes": ["In r²SCAN the crystal has no gap, so any laser would be in resonance.", "A separate calculation of its harmonic spectrum, by frozen waves, found no imaginary mode at its own wavevectors.", "The remaining notes are on the crystal's structure and ground state.", "Learned potentials relaxed some other structures of this formula and put them higher, and DFT didn't calculate them, so one may still be lower."]}, "run_times": {"this_property": ["Our DFT code, r²SCAN DFPT Γ-point phonons with their ground state (12 atoms, 576 k-points): 17 min on 16 vCPUs (Intel Xeon)."]}}